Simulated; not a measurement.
{"formula": "EuCd2P2", "space_group": "P-3m1", "property": "the band gap in LAK, TASK, mTASK or HLE17, semilocal stand-ins for a hybrid", "method": {"name": "a meta-GGA made for gaps, starting from the crystal as relaxed in r²SCAN", "program": "VASP 6.6.1", "settings": {"functional": "mTASK"}, "in_general": "Each meta-GGA is self-consistent on the ground state's structure and magnetic order, without spin–orbit coupling. Against measured gaps, our mean signed errors for s–p semiconductors and for insulators over 4.5 eV were: TASK +0.1 and −0.5 eV, mTASK +0.4 and +0.5, LAK −0.2 and −2.4, HLE17 −0.3 and −1.7, and r²SCAN −0.6 and −2.5. All were low for oxides with empty d shells, and TASK averaged −0.7 in oxides and fluorides. VASP gives the levels, and our own scripts find the band edges. Any check in GPAW calls Libxc through a wrapper of our own for LAK and HLE17, and makes some of its PAW files afresh."}, "values": {"band_gap_in_mTASK_in_eV": null, "excess_of_the_least_direct_gap_over_the_band_gap_in_mTASK_in_eV": null}, "structure": {"cell": {"a": 4.335, "c": 7.112}, "sites": [["Eu", "1a", 0, 0, 0], ["Cd", "2d", "1/3", "2/3", 0.3618], ["P", "2d", "1/3", "2/3", 0.7532]], "relaxed_in": "r²SCAN", "starting_structure": "a calculated one from the Materials Project"}, "notes_on_the_results": {"notes": ["Band gap in mTASK, by VASP, on the structure and in the magnetic order that r²SCAN gave: not settled, since the electrons did not reach self-consistency. VASP's last run ended with a residual of 0.273 in the density, where under 0.02 is needed."]}, "run_times": {"this_calculation": ["VASP, mTASK ground state and band-edge search, including its r²SCAN start, with its SCF unconverged (5 atoms, 240 k-points, spin-polarised): 34 min on 16 vCPUs (Intel Xeon)."]}}